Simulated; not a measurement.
{"formula": "SrY2S4", "space_group": "Cmcm", "property": "effective masses", "method": {"name": "r²SCAN+rVV10 without spin–orbit coupling or phonons, as the bare bands' conductivity masses, averaged over each edge's carriers at 300 K", "program": "The DFT code and BoltzTraP2 26.3.1", "known_error": "In our tests against HSE06 with spin–orbit coupling, r²SCAN's mean masses were 8% off for the electrons of 12 semiconductors and 13% off for the holes of nine, which were mostly too light."}, "notes": ["A carrier's mass is the harmonic mean over directions.", "The distance to the next band is the least at one k-point, among the states within 0.1 eV of the edge.", "Coordinates of k are in the reciprocal axes of the conventional cell.", "The remaining notes are on the crystal's structure and ground state.", "The gap in r²SCAN+rVV10 is typically 20 to 30% too narrow, by our tests."], "caution": "The crystal's structure or ground state is in some doubt; see the notes after the results.", "values": {"electron_mass_mₑ": 0.55, "electron_masses_by_direction_mₑ": {"along a": 0.3, "along b": 0.7, "along c": 1.4}, "electron_density_of_states_mass_mₑ": 0.66, "effective_density_of_conduction_states_at_300_K_per_cm3": 1.4e+19, "conduction_bottom_at": "zone-boundary point k = (0, 1, 0)", "distance_to_the_next_conduction_band_eV": 0.15, "hole_mass_mₑ": 1.1, "hole_masses_by_direction_mₑ": {"along c": 0.52, "along b": 2.1, "along a": 3.1}, "hole_density_of_states_mass_mₑ": 1.6, "effective_density_of_valence_states_at_300_K_per_cm3": 4.9e+19, "valence_top_at": "Γ", "distance_to_the_next_valence_band_eV": 0.02}, "structure": {"cell": {"a": 3.956, "b": 12.995, "c": 13.351}, "sites": [["Sr", "4c", 0, 0.1124, 0.25], ["Y", "8f", 0, 0.3657, 0.0692], ["S", "4a", 0, 0, 0], ["S", "4c", 0, 0.4491, 0.25], ["S", "8f", 0, 0.2701, 0.615]], "relaxed_in": "r²SCAN+rVV10", "starting_structure": "a calculated one from the Alexandria database"}, "ground_state": {"method": "r²SCAN+rVV10", "program": "dft", "energy_above_hull_meV_per_atom": 15, "magnetic_order": "none"}, "notes_on_the_results": {"notes": ["The remaining notes are on the crystal's structure and ground state.", "The crystal lies 15 meV per atom above another structure of this formula, one from the Materials Project in space group Pnma."]}, "run_times": {"this_property": ["r²SCAN+rVV10 single point with band energies, 5 runs (14 atoms, 24 k-points): from 4 s (bands at 48 k-points) to 16 s (bands at 320 k-points) on 16 vCPUs (AMD EPYC), summing to 62 s.", "r²SCAN+rVV10 single point with band energies (14 atoms, 24 k-points, bands at 26 k-points): 14 s on 4 vCPUs (AMD EPYC).", "BoltzTraP2, band interpolation and Boltzmann transport (14 atoms, 6 bands, 476 irreducible k-points): 27 s on 4 vCPUs (AMD EPYC).", "Together these used 19 vCPU-minutes."]}}